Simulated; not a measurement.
{"formula": "KEuSiS4", "space_group": "P2_1", "property": "relaxed structure and ground state", "method": {"name": "AM05", "program": "VASP 6.6.1", "in_general": "The crystal is relaxed with density functional theory in VASP, a plane-wave PAW code, using AM05, a GGA functional, with spin. DFT starts from a learned potential's guess (PET-MAD or PET-OMat) where that lies near the starting structure, and from the starting structure too where the guess goes far. A few collinear magnetic orders are tried wherever a moment survives, and the relaxation keeps the starting symmetry unless such an order lowers it. All this is at 0 K, for perfectly ordered crystals, without zero-point energy, spin–orbit coupling, a Hubbard U or long-range dispersion forces. VASP gives the energies, forces and stresses, and our own optimiser moves the atoms and the cell, with the stress corrected for the finite cutoff.", "caveats": ["The ground state's runs didn't search the filling of the open d or f shell, so a state of lower energy, perhaps with a gap, may have been missed."]}, "notes": ["Eu's 4f electrons are in the valence. Functionals often place such levels poorly, and we haven't tested AM05 on them."], "caution": "Some of these results are doubtful; see the notes after them.", "structure": {"cell": {"a": 6.521, "b": 6.591, "c": 8.741, "beta": 107.33}, "sites": [["K", "2a", 0.2277, 0, 0.433], ["Eu", "2a", 0.2713, 0.0282, 0.9479], ["Si", "2a", 0.2777, 0.4848, 0.1772], ["S", "2a", 0.0846, 0.4329, 0.9377], ["S", "2a", 0.0838, 0.4837, 0.3309], ["S", "2a", 0.4826, 0.7542, 0.7739], ["S", "2a", 0.469, 0.7524, 0.2057]], "relaxed_in": "AM05", "starting_structure": "a measured one from the Crystallography Open Database", "before_relaxation": {"space_group": "P2_1", "cell": {"a": 6.426, "b": 6.582, "c": 8.566, "beta": 107.83}, "sites": [["K", "2a", 0.2251, 0, 0.434], ["Eu", "2a", 0.2701, 0.02, 0.9493], ["Si", "2a", 0.2835, 0.4871, 0.18], ["S", "2a", 0.0858, 0.441, 0.9343], ["S", "2a", 0.0884, 0.4863, 0.3355], ["S", "2a", 0.4795, 0.751, 0.7733], ["S", "2a", 0.4811, 0.7504, 0.2095]]}}, "values": {"volume_Å3_per_atom": 25.61, "density_g_per_cm3": 3.22, "band_gap_eV": 0.0, "magnetic_order": "ferromagnetic", "net_spin_moment_μB_per_formula_unit": 6.0, "largest_atomic_spin_moment_μB": 6.36}, "measured": ["Measured at 170 K: a = 6.426 Å, b = 6.582 Å, c = 8.566 Å and β = 107.83° (Evenson and Dorhout, Inorganic Chemistry, 2001; COD 4319634). The relaxed volume is 4.0% larger. In the measured cell, the relaxed fractional coordinates put every atom within 0.08 Å of its measured place."], "notes_on_the_results": {"notes": ["Relaxed KEuSiS₄: space group P2_1, 14 atoms in the primitive cell, 25.61 Å³ per atom, 3.22 g/cm³", "Neighbours: K has 8 S at 3.30 to 3.60 Å. Eu has 7 S at 2.83 to 2.95 Å. Si has 4 S (1 at 2.10, 1 at 2.12 and 2 at 2.13 Å) [SiS₄ tetrahedron, angles 101 to 115°]. S1 has 1 Si at 2.12 Å, 2 Eu at 2.86 and 2.92 Å and 1 K at 3.30 Å. S2 has 1 Si at 2.10 Å, 1 Eu at 2.83 Å and 3 K (1 at 3.30, 1 at 3.37 and 1 at 3.57 Å). S3 and S4 have 1 Si at 2.13 Å, 2 Eu at 2.86 to 2.95 Å and 2 K at 3.31 to 3.60 Å. The shortest Eu–Si distance is 3.43 Å and K–Si 3.93 Å.", "Elemental S couldn't be calculated in AM05, so there is no formation energy.", "A moment of about 6 μB marks Eu as trivalent, or nearly so. The real trivalent ion has no moment in its ground state, since its orbital moment, which is left out here, cancels its spin. Functionals also tend to put its one empty majority-spin 4f level too low, which can make a gap far too narrow.", "Magnetism: undecided, since the lowest states are too close to rank with confidence. One has opposed spins and no net moment, and the results here are for another, which is ferromagnetic, with a net moment of 6.00 μB per formula unit (μ₀M = 0.390 T). The moments within atomic spheres, whose radii are about 0.4 of each atom's shortest bond and so grow with it, are Eu 6.36, S1 −0.07, S2 −0.05, S3 −0.07, S4 −0.08 μB.", "This is the lowest state found from 11 collinear starts. On the structure relaxed from parallel spins, rougher runs with fewer k-points give the states these energies in meV per Eu, by the share of Eu–Eu pairs that are opposed: parallel, 0; none at 4.36 Å, none at 5.11 Å and all at 8.26 Å, +2.0; 1/4 at 4.36 Å, 1/4 at 5.11 Å and 1/4 at 8.26 Å, +19.0; none at 4.36 Å, all at 5.11 Å and none at 8.26 Å, +25; all at 4.36 Å, none at 5.11 Å and all at 8.26 Å, +30. With the full k-points, and relaxed only where that promised a gain, the best other state lies 2.0 meV per Eu higher. The list leaves out further states, from +26 up.", "Band gap (AM05): none, so it is a metal. The density of states at the Fermi level, averaged over about 0.1 eV, is 0.98 per eV per atom. Its spin polarisation is 100%, in favour of the majority spin. It is a half-metal: the minority spin has a gap of 3.35 eV, with the Fermi level 0.16 eV above the gap's lower edge."], "on_the_method": {"caveats": ["A moment of about 6 μB marks Eu as trivalent, or nearly so. The real trivalent ion has no moment in its ground state, since its orbital moment, which is left out here, cancels its spin. Functionals also tend to put its one empty majority-spin 4f level too low, which can make a gap far too narrow."]}}, "run_times": {"this_calculation": ["VASP, AM05 single point, 10 runs (14 atoms, spin-polarised): from 65 s (18 k-points, light settings) to 6.3 min (150 k-points) on 16 vCPUs, summing to 37 min.", "VASP, AM05 single point, 10 runs (spin-polarised): from 3.3 min (28 atoms, 40 k-points, light settings) to 4.9 h (56 atoms, 24 k-points, light settings) on 32 vCPUs, summing to 6.1 h.", "The learned potential PET-OMat, finite-difference Hessian to precondition DFT's relaxation (14 atoms): 9 s on 4 vCPUs (Intel Xeon).", "VASP, AM05 relaxation (14 atoms, 60 k-points, spin-polarised, 6 steps): 17 min on 16 vCPUs (Intel Xeon).", "VASP, AM05 single point with band energies (14 atoms, 144 k-points, bands at 203 k-points, spin-polarised): 22 min on 16 vCPUs (AMD EPYC).", "Together these used 215 vCPU-hours."]}}